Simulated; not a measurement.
{"formula": "WAs2", "space_group": "Cmc2_1", "property": "relaxed structure and formation energy", "method": {"name": "r²SCAN", "program": "our DFT code", "known_error": "On compounds other than oxides and halides in our tests, it missed measured formation enthalpies by 0.06 eV per atom and volumes by 1.6% on average. Its competing phases and elements may have used any of our builds. Put on one zero, their energies agreed within 0.13 meV per atom in nine of ten, but about one magnetic run in fifty ended in another state."}, "notes": ["A learned potential took the relaxation's first steps, and DFT finished it. No distortion of lower symmetry was looked for, except any that an order of spins or orbitals brings, so the crystal may be unstable against one.", "The values with spin–orbit coupling rest on a further run, with no atom moved. All the others leave it out. In our tests on six compounds, our DFT code and VASP differed by 0.01 eV per atom on average in the coupling's effect on the formation energy.", "The hull is built from a list of measured and predicted phases of these elements, in the same method. Most of those were relaxed by a learned potential and then loosely by DFT, which in a few left the potential's cell as it was.", "In our tests the cohesive energies of 22 transition metals missed by 0.4 eV per atom on average, and a compound carries its elements' errors in proportion.", "The states at the Fermi level are averaged over about 0.1 eV.", "A label such as As1 counts that element's sites, in the structure's order.", "The formation energy is relative to bcc W and black As (not its usual form)."], "structure": {"cell": {"a": 3.295, "b": 11.732, "c": 5.308}, "sites": [["W", "4a", 0, 0.0944, 0], ["As", "4a", 0, 0.2962, 0.209], ["As", "4a", 0, 0.4339, 0.8748]], "relaxed_in": "r²SCAN", "before_relaxation": {"source": "a calculated one from the Alexandria database", "space_group": "Cmc2_1", "cell": {"a": 3.306, "b": 11.827, "c": 5.342}, "sites": [["W", "4a", 0, 0.0945, 0], ["As", "4a", 0, 0.2943, 0.2117], ["As", "4a", 0, 0.4335, 0.8761]]}}, "values": {"formation_energy_eV_per_atom": -0.013, "energy_above_hull_meV_per_atom": 68, "cohesive_energy_eV_per_atom": 4.58, "band_gap_eV": 0.0, "states_at_fermi_level_per_eV_per_atom": 0.18, "unenhanced_sommerfeld_coefficient_mJ_per_K2_per_mol_of_atoms": 0.42, "density_g_per_cm3": 10.8, "volume_Å3_per_atom": 17.1, "magnetic_order": "none", "formation_energy_with_spin_orbit_eV_per_atom": 0.008, "band_gap_with_spin_orbit_eV": 0.0, "states_at_fermi_level_with_spin_orbit_per_eV_per_atom": 0.18, "dimensions_of_bonding": 3, "is_polar": true, "nearest_neighbours_Å": {"As–As": 2.4, "W–As": 2.59}, "neighbours": {"W": "7 As (2 at 2.59, 4 at 2.60 and 1 at 2.61 Å) and 4 W (2 at 3.30 and 2 at 3.46 Å)", "As1": "1 As at 2.40 Å and 3 W (2 at 2.60 and 1 at 2.61 Å)", "As2": "1 As at 2.40 Å and 4 W (2 at 2.59 and 2 at 2.60 Å)"}, "lowest_mixture_of_other_formulas": [{"formula": "W2As3", "space_group": "C2/m", "share_of_atoms": 0.833, "formation_energy_eV_per_atom": -0.098, "structure_is_from": "the Materials Project"}, {"formula": "As", "share_of_atoms": 0.167}], "energy_above_that_mixture_meV_per_atom": 68}, "notes_on_the_results": {"notes": ["Through its 7 As, W shares faces with 2 W, edges with 2 W, and corners with 8 W.", "Another structure of this formula, one from the Materials Project in space group C2/m, lies 51 meV per atom below the crystal. That structure has a formation energy of −0.065 eV per atom and 17.0 Å³ per atom, and is listed with 6 atoms in its primitive cell. On its own mesh of k-points, that structure's gap is zero in r²SCAN. The Materials Project or the COD lists a sample in that space group.", "The relaxed crystal is itself among the listed phases, one built by analogy with a form of WP₂.", "No lower state came from starting with parallel spins.", "It has no gap, as the valence and conduction bands overlap, by at least 0.57 eV.", "With spin–orbit coupling it has no gap, as the valence and conduction bands overlap by at least 0.65 eV. Without it there is none, as they overlap by at least 0.57 eV. The two overlaps come from different k-points, so a change in them needn't all be the coupling's."]}, "run_times": {"relaxation_and_ground_state": ["The learned potential PET-MAD, first guess at the structure, which DFT may not use (6 atoms): 12 s on 4 vCPUs (Intel Xeon).", "Our DFT code, r²SCAN single point, 5 runs (6 atoms): from 19 s (360 k-points, spin-polarised, light settings) to 45 s (900 k-points) on 4 vCPUs, summing to 2.5 min.", "Our DFT code, r²SCAN relaxation (6 atoms, 384 k-points, 6 steps): 41 s on 4 vCPUs (AMD EPYC).", "Our DFT code, r²SCAN single point with band energies, 2 runs (6 atoms, 480 k-points): 10 s (bands at 374 k-points) and 21 s (bands at 1,248 k-points) on 16 vCPUs (AMD EPYC).", "Our DFT code, r²SCAN single point with band energies, 2 runs (6 atoms, 480 k-points): 19 s (bands at 15 k-points) and 21 s (bands at 31 k-points) on 4 vCPUs (AMD EPYC).", "Our DFT code, r²SCAN single point with density of states (6 atoms, 300 k-points, 2,400-point k-mesh for the density of states): 10 s on 16 vCPUs (AMD EPYC).", "Our DFT code, r²SCAN+SOC single point with density of states (6 atoms, 300 k-points, 2,400-point k-mesh for the density of states): 29 s on 16 vCPUs (AMD EPYC).", "Our DFT code, r²SCAN+SOC single point with band energies (6 atoms, 300 k-points, bands at 13 k-points): 12 s on 16 vCPUs (AMD EPYC).", "Together these used 38 vCPU-minutes."]}}